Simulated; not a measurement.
{"formula": "Ca2CuZn", "space_group": "Amm2", "property": "Bader charges", "method": {"name": "r²SCAN, with Bader's analysis of the density", "program": "our DFT code", "known_error": "In our tests on over 100 crystals, our DFT code's and VASP's mean charges of an element differed by 0.01 e in the median, and by about 0.3 e at most, in perchlorates, where our DFT code's match a calculation with all the electrons."}, "notes": ["A Bader charge is not an oxidation state: in a salt it's usually smaller, and in an alloy it also counts how the atoms share the space.", "Our own script averages the atoms' charges, and gives any maximum of the density on a bond between two like atoms of a non-metal or metalloid to those atoms.", "Electrons between the atoms, as in an electride, count as an atom's unless the density has a maximum there."], "values": {"mean_charges_e": {"Ca": 1.3, "Cu": -1.37, "Zn": -1.23}, "mean_basin_volumes_Å3": {"Ca": 16.8, "Cu": 32.9, "Zn": 33.5}}, "structure": {"cell": {"a": 4.278, "b": 4.265, "c": 10.95}, "sites": [["Ca", "2a", 0, 0, 0], ["Ca", "2b", 0.5, 0, 0.2874], ["Cu", "2a", 0, 0, 0.7008], ["Zn", "2b", 0.5, 0, 0.5859]], "relaxed_in": "r²SCAN", "starting_structure": "a calculated one from the Open Quantum Materials Database"}, "ground_state": {"method": "r²SCAN", "program": "our DFT code", "energy_above_hull_meV_per_atom": 4, "magnetic_order": "none"}, "run_times": {"this_property": ["Our DFT code, r²SCAN single point with Bader charges (4 atoms, 2,160 k-points): 49 s on 4 vCPUs (AMD EPYC)."]}}